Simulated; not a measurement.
{"material": "amorphous LuTaO₄ on GaN", "family": "amorphous insulators on GaN and silicon carbide", "design": {"channel": "GaN", "host": "Lu", "guest": "Ta", "share": 0.5, "nitrogen": 0}, "what": "one periodic stack of amorphous LuTaO₄ and GaN(0001), with two interfaces", "formula": "Ga120Lu17Ta17H18N120O77", "method": "Quenched from the melt with the learned potential PET-MAD, and partly relaxed in r²SCAN with the channel's inner planes held. The barriers use this stack's line-up, HSE06 edges for the channel, and dielectric-dependent PBE0 edges for the vibrating glass. The channel is two mirrored halves, whose backs are capped with hydrogen and face each other across a gap.", "check_against_measurements": {"summary": "Barriers for holes were compared with 18 photoemission values from three groups, mostly of simple oxides on GaN. A change of insulator within one group's values was 0.63 eV off, against 1.03 eV for predicting no change, but among the metal oxides alone it was hardly better than predicting no change. Barriers for electrons failed the same check (1.6 eV off, no better than no change), and oxynitrides, the interface's own dipole and the other properties are unchecked.", "properties": {"barrier for holes": {"bar": "missed, with an error in a change of 0.63 eV, where 0.5 was allowed and predicting no change gives 1.03", "least_change_taken_as_resolved": "0.65 eV"}}, "failed": {"barrier for electrons": "an error in a change of 1.63 eV, against a bar of 0.50 and 1.60 for predicting no change"}}, "known_limit": "Against 12 measured cases on GaN and SiC, ten of this method's conduction edges were within about 0.8 eV, as often high as low. MgO's was about 3 eV too low, and that of an oxide of Al and Ti 1.5 eV too high. So a change in the barrier for electrons between insulators was no better than predicting none.", "caveats": ["By our own rule, a cell is partly crystallised if its cations' strongest Bragg peak is over half a perfect crystal's. Glassy ones have 0.15 to 0.4 of it, and some lie between.", "The hybrid's gaps of these glasses can miss those of real films by about 2 eV either way. Silica's is 9.9 eV against a measured 8.9 (Afanas'ev and Stesmans, 2000), and MgO's barriers on GaN are 2.3 eV for holes and 0.1 for electrons, against a measured 1.2 and 2.8 (Supardan and colleagues, 2019)."], "against_photoemission": "This very pair wasn't compared. In the check's Ta₂O₅ on GaN, the insulator's conduction edge over the channel's valence edge is 0.78 eV above one group's measured value, and the barrier for holes is 0.44 eV above one group's measured value. This design may miss by another amount.", "quench_ps": 13.8, "partly_crystallised": false, "strongest_bragg_peak_of_the_cations": 0.249, "barriers_ev": {"electrons": 1.623, "holes": 1.192}, "r2scan_gap_at_one_k_point_ev": 2.158, "largest_force_left_ev_angstrom": 0.078, "structure_from_learned_potential": {"lattice_angstrom": [[9.567, 5.524, 0.0], [-9.567, 5.524, 0.0], [0.0, 0.0, 44.933]], "sites_fractional": [["Ga", 0.0036, 0.5007, 0.6222], ["Ga", 0.1667, 0.8335, 0.6239], ["Ga", 0.9968, 0.9988, 0.6257], ["Ga", 0.1662, 0.3319, 0.6255], ["Ga", 0.3326, 0.6692, 0.6237], ["Ga", 0.3386, 0.1692, 0.6264], ["Ga", 0.4989, 0.4977, 0.6203], ["Ga", 0.6641, 0.8295, 0.6268], ["Ga", 0.5044, 0.0013, 0.6239], ["Ga", 0.6659, 0.3325, 0.6229], ["Ga", 0.8362, 0.6663, 0.6238], ["Ga", 0.8343, 0.1715, 0.6248], ["N", 0.1677, 0.6691, 0.6089], ["N", 0.3343, 0.0011, 0.6112], ["N", 0.1681, 0.1646, 0.6117], ["N", 0.3301, 0.4997, 0.6099], ["N", 0.5028, 0.8334, 0.61], ["N", 0.499, 0.3303, 0.6086], ["N", 0.6699, 0.6666, 0.6101], ["N", 0.83, 0.9996, 0.6118], ["N", 0.6675, 0.1679, 0.6091], ["N", 0.8345, 0.4996, 0.6101], ["N", 0.0006, 0.8346, 0.6102], ["N", 0.0032, 0.3344, 0.6095], ["Ga", 0.1672, 0.6673, 0.566], ["Ga", 0.3336, 0.0007, 0.5672], ["Ga", 0.1672, 0.1664, 0.5676], ["Ga", 0.3316, 0.4997, 0.5665], ["Ga", 0.501, 0.8335, 0.5668], ["Ga", 0.4993, 0.3318, 0.5659], ["Ga", 0.6678, 0.6678, 0.5665], ["Ga", 0.8326, 0.9997, 0.5676], ["Ga", 0.667, 0.1666, 0.5663], ["Ga", 0.8333, 0.5, 0.5664], ["Ga", 0.0004, 0.834, 0.5667], ["Ga", 0.0005, 0.333, 0.5665], ["N", 0.0, 0.5, 0.5524], ["N", 0.1667, 0.8333, 0.5524], ["N", 0.0, 0.0, 0.5524], ["N", 0.1667, 0.3333, 0.5524], ["N", 0.3333, 0.6667, 0.5524], ["N", 0.3333, 0.1667, 0.5524], ["N", 0.5, 0.5, 0.5524], ["N", 0.6667, 0.8333, 0.5524], ["N", 0.5, 0.0, 0.5524], ["N", 0.6667, 0.3333, 0.5524], ["N", 0.8333, 0.6667, 0.5524], ["N", 0.8333, 0.1667, 0.5524], ["Ga", 0.0, 0.5, 0.5088], ["Ga", 0.1667, 0.8333, 0.5088], ["Ga", 0.0, 0.0, 0.5088], ["Ga", 0.1667, 0.3333, 0.5088], ["Ga", 0.3333, 0.6667, 0.5088], ["Ga", 0.3333, 0.1667, 0.5088], ["Ga", 0.5, 0.5, 0.5088], ["Ga", 0.6667, 0.8333, 0.5088], ["Ga", 0.5, 0.0, 0.5088], ["Ga", 0.6667, 0.3333, 0.5088], ["Ga", 0.8333, 0.6667, 0.5088], ["Ga", 0.8333, 0.1667, 0.5088], ["N", 0.1667, 0.6667, 0.4946], ["N", 0.3333, 1.0, 0.4946], ["N", 0.1667, 0.1667, 0.4946], ["N", 0.3333, 0.5, 0.4946], ["N", 0.5, 0.8333, 0.4946], ["N", 0.5, 0.3333, 0.4946], ["N", 0.6667, 0.6667, 0.4946], ["N", 0.8333, 1.0, 0.4946], ["N", 0.6667, 0.1667, 0.4946], ["N", 0.8333, 0.5, 0.4946], ["N", 0.0, 0.8333, 0.4946], ["N", 1.0, 0.3333, 0.4946], ["Ga", 0.1667, 0.6667, 0.451], ["Ga", 0.3333, 1.0, 0.451], ["Ga", 0.1667, 0.1667, 0.451], ["Ga", 0.3333, 0.5, 0.451], ["Ga", 0.5, 0.8333, 0.451], ["Ga", 0.5, 0.3333, 0.451], ["Ga", 0.6667, 0.6667, 0.451], ["Ga", 0.8333, 1.0, 0.451], ["Ga", 0.6667, 0.1667, 0.451], ["Ga", 0.8333, 0.5, 0.451], ["Ga", 0.0, 0.8333, 0.451], ["Ga", 1.0, 0.3333, 0.451], ["N", 0.0, 0.5, 0.4368], ["N", 0.1667, 0.8333, 0.4368], ["N", 0.0, 0.0, 0.4368], ["N", 0.1667, 0.3333, 0.4368], ["N", 0.3333, 0.6667, 0.4368], ["N", 0.3333, 0.1667, 0.4368], ["N", 0.5, 0.5, 0.4368], ["N", 0.6667, 0.8333, 0.4368], ["N", 0.5, 0.0, 0.4368], ["N", 0.6667, 0.3333, 0.4368], ["N", 0.8333, 0.6667, 0.4368], ["N", 0.8333, 0.1667, 0.4368], ["Ga", 0.0, 0.5, 0.3932], ["Ga", 0.1667, 0.8333, 0.3932], ["Ga", 0.0, 0.0, 0.3932], ["Ga", 0.1667, 0.3333, 0.3932], ["Ga", 0.3333, 0.6667, 0.3932], ["Ga", 0.3333, 0.1667, 0.3932], ["Ga", 0.5, 0.5, 0.3932], ["Ga", 0.6667, 0.8333, 0.3932], ["Ga", 0.5, 0.0, 0.3932], ["Ga", 0.6667, 0.3333, 0.3932], ["Ga", 0.8333, 0.6667, 0.3932], ["Ga", 0.8333, 0.1667, 0.3932], ["N", 0.1667, 0.6667, 0.379], ["N", 0.3333, 1.0, 0.379], ["N", 0.1667, 0.1667, 0.379], ["N", 0.3333, 0.5, 0.379], ["N", 0.5, 0.8333, 0.379], ["N", 0.5, 0.3333, 0.379], ["N", 0.6667, 0.6667, 0.379], ["N", 0.8333, 1.0, 0.379], ["N", 0.6667, 0.1667, 0.379], ["N", 0.8333, 0.5, 0.379], ["N", 0.0, 0.8333, 0.379], ["N", 1.0, 0.3333, 0.379], ["H", 0.3333, 1.0, 0.3563], ["H", 0.1667, 0.1667, 0.3563], ["H", 0.3333, 0.5, 0.3563], ["H", 0.5, 0.8333, 0.3563], ["H", 0.6667, 0.6667, 0.3563], ["H", 0.6667, 0.1667, 0.3563], ["H", 0.8333, 0.5, 0.3563], ["H", 0.0, 0.8333, 0.3563], ["H", 1.0, 0.3333, 0.3563], ["Ga", 0.9932, 0.4967, 0.9994], ["Ga", 0.1662, 0.8321, 0.9999], ["Ga", 0.0008, 0.0012, 0.0025], ["Ga", 0.1592, 0.3334, 0.0028], ["Ga", 0.335, 0.6689, 0.0006], ["Ga", 0.3225, 0.1713, 0.0011], ["Ga", 0.503, 0.505, 0.0013], ["Ga", 0.6708, 0.8398, 0.0001], ["Ga", 0.4974, 0.0038, 0.0012], ["Ga", 0.6616, 0.3354, 0.0002], ["Ga", 0.8332, 0.6716, 1.0], ["Ga", 0.8303, 0.1709, 0.9999], ["N", 0.1639, 0.663, 0.0139], ["N", 0.328, 0.0037, 0.0139], ["N", 0.161, 0.1686, 0.0167], ["N", 0.3324, 0.5006, 0.0136], ["N", 0.5028, 0.8379, 0.0142], ["N", 0.4948, 0.3337, 0.0145], ["N", 0.6693, 0.6739, 0.0151], ["N", 0.835, 0.0068, 0.0145], ["N", 0.6626, 0.1695, 0.0146], ["N", 0.8289, 0.5026, 0.0138], ["N", 0.001, 0.8328, 0.0148], ["N", 0.9938, 0.3356, 0.0156], ["Ga", 0.1659, 0.6657, 0.0575], ["Ga", 0.3323, 0.0004, 0.0577], ["Ga", 0.1663, 0.1666, 0.0591], ["Ga", 0.3336, 0.5003, 0.0578], ["Ga", 0.501, 0.8341, 0.0578], ["Ga", 0.4996, 0.3331, 0.0579], ["Ga", 0.6678, 0.6681, 0.0581], ["Ga", 0.8335, 0.0013, 0.0579], ["Ga", 0.6664, 0.1672, 0.0579], ["Ga", 0.8329, 0.5004, 0.0575], ["Ga", 0.0003, 0.8327, 0.058], ["Ga", 0.9985, 0.3336, 0.0583], ["N", 0.0, 0.5, 0.072], ["N", 0.1667, 0.8333, 0.072], ["N", 0.0, 0.0, 0.072], ["N", 0.1667, 0.3333, 0.072], ["N", 0.3333, 0.6667, 0.072], ["N", 0.3333, 0.1667, 0.072], ["N", 0.5, 0.5, 0.072], ["N", 0.6667, 0.8333, 0.072], ["N", 0.5, 0.0, 0.072], ["N", 0.6667, 0.3333, 0.072], ["N", 0.8333, 0.6667, 0.072], ["N", 0.8333, 0.1667, 0.072], ["Ga", 0.0, 0.5, 0.1156], ["Ga", 0.1667, 0.8333, 0.1156], ["Ga", 0.0, 0.0, 0.1156], ["Ga", 0.1667, 0.3333, 0.1156], ["Ga", 0.3333, 0.6667, 0.1156], ["Ga", 0.3333, 0.1667, 0.1156], ["Ga", 0.5, 0.5, 0.1156], ["Ga", 0.6667, 0.8333, 0.1156], ["Ga", 0.5, 0.0, 0.1156], ["Ga", 0.6667, 0.3333, 0.1156], ["Ga", 0.8333, 0.6667, 0.1156], ["Ga", 0.8333, 0.1667, 0.1156], ["N", 0.1667, 0.6667, 0.1298], ["N", 0.3333, 1.0, 0.1298], ["N", 0.1667, 0.1667, 0.1298], ["N", 0.3333, 0.5, 0.1298], ["N", 0.5, 0.8333, 0.1298], ["N", 0.5, 0.3333, 0.1298], ["N", 0.6667, 0.6667, 0.1298], ["N", 0.8333, 1.0, 0.1298], ["N", 0.6667, 0.1667, 0.1298], ["N", 0.8333, 0.5, 0.1298], ["N", 0.0, 0.8333, 0.1298], ["N", 1.0, 0.3333, 0.1298], ["Ga", 0.1667, 0.6667, 0.1734], ["Ga", 0.3333, 1.0, 0.1734], ["Ga", 0.1667, 0.1667, 0.1734], ["Ga", 0.3333, 0.5, 0.1734], ["Ga", 0.5, 0.8333, 0.1734], ["Ga", 0.5, 0.3333, 0.1734], ["Ga", 0.6667, 0.6667, 0.1734], ["Ga", 0.8333, 1.0, 0.1734], ["Ga", 0.6667, 0.1667, 0.1734], ["Ga", 0.8333, 0.5, 0.1734], ["Ga", 0.0, 0.8333, 0.1734], ["Ga", 1.0, 0.3333, 0.1734], ["N", 0.0, 0.5, 0.1876], ["N", 0.1667, 0.8333, 0.1876], ["N", 0.0, 0.0, 0.1876], ["N", 0.1667, 0.3333, 0.1876], ["N", 0.3333, 0.6667, 0.1876], ["N", 0.3333, 0.1667, 0.1876], ["N", 0.5, 0.5, 0.1876], ["N", 0.6667, 0.8333, 0.1876], ["N", 0.5, 0.0, 0.1876], ["N", 0.6667, 0.3333, 0.1876], ["N", 0.8333, 0.6667, 0.1876], ["N", 0.8333, 0.1667, 0.1876], ["Ga", 0.0, 0.5, 0.2312], ["Ga", 0.1667, 0.8333, 0.2312], ["Ga", 0.0, 0.0, 0.2312], ["Ga", 0.1667, 0.3333, 0.2312], ["Ga", 0.3333, 0.6667, 0.2312], ["Ga", 0.3333, 0.1667, 0.2312], ["Ga", 0.5, 0.5, 0.2312], ["Ga", 0.6667, 0.8333, 0.2312], ["Ga", 0.5, 0.0, 0.2312], ["Ga", 0.6667, 0.3333, 0.2312], ["Ga", 0.8333, 0.6667, 0.2312], ["Ga", 0.8333, 0.1667, 0.2312], ["N", 0.1667, 0.6667, 0.2454], ["N", 0.3333, 1.0, 0.2454], ["N", 0.1667, 0.1667, 0.2454], ["N", 0.3333, 0.5, 0.2454], ["N", 0.5, 0.8333, 0.2454], ["N", 0.5, 0.3333, 0.2454], ["N", 0.6667, 0.6667, 0.2454], ["N", 0.8333, 1.0, 0.2454], ["N", 0.6667, 0.1667, 0.2454], ["N", 0.8333, 0.5, 0.2454], ["N", 0.0, 0.8333, 0.2454], ["N", 1.0, 0.3333, 0.2454], ["H", 0.3333, 1.0, 0.2681], ["H", 0.1667, 0.1667, 0.2681], ["H", 0.3333, 0.5, 0.2681], ["H", 0.5, 0.8333, 0.2681], ["H", 0.6667, 0.6667, 0.2681], ["H", 0.6667, 0.1667, 0.2681], ["H", 0.8333, 0.5, 0.2681], ["H", 0.0, 0.8333, 0.2681], ["H", 1.0, 0.3333, 0.2681], ["O", 0.4675, 0.8696, 0.7698], ["Ta", 0.3526, 0.8339, 0.937], ["O", 0.1839, 0.3248, 0.905], ["O", 0.0234, 0.9808, 0.7238], ["Ta", 0.4936, 0.038, 0.8818], ["Ta", 0.6176, 0.5994, 0.8151], ["O", 0.4754, 0.7846, 0.7166], ["O", 0.0213, 0.9888, 0.9617], ["Ta", 0.5246, 0.3693, 0.6899], ["O", 0.9186, 0.3258, 0.9022], ["O", 0.1033, 0.6736, 0.8392], ["O", 0.2508, 0.3051, 0.7813], ["Ta", 0.0104, 0.6583, 0.6882], ["O", 0.645, 0.3339, 0.6638], ["Lu", 0.7499, 0.4952, 0.7431], ["O", 0.8764, 0.073, 0.8533], ["O", 0.204, 0.2663, 0.8417], ["Lu", 0.3756, 0.3316, 0.8714], ["Lu", 0.0183, 0.2664, 0.8685], ["O", 0.635, 0.5527, 0.7078], ["O", 0.8706, 0.6768, 0.6662], ["O", 0.8666, 0.0975, 0.7905], ["O", 0.3844, 0.9967, 0.806], ["Lu", 0.4595, 0.6218, 0.6882], ["O", 0.6201, 0.1794, 0.9094], ["O", 0.0213, 0.5229, 0.6637], ["Ta", 0.4578, 0.0669, 0.7641], ["O", 0.1775, 0.8002, 0.9593], ["O", 0.9352, 0.4953, 0.7157], ["O", 0.8036, 0.4927, 0.916], ["O", 0.553, 0.4278, 0.8384], ["Ta", 0.2673, 0.4055, 0.7445], ["O", 0.6454, 0.1274, 0.7886], ["Lu", 0.451, 0.1949, 0.9345], ["O", 0.2926, 0.1984, 0.9603], ["O", 0.7362, 0.8614, 0.7363], ["Ta", 0.5542, 0.7723, 0.753], ["O", 0.415, 0.5414, 0.8196], ["O", 0.2633, 0.0012, 0.7526], ["O", 0.6454, 0.3384, 0.9585], ["Ta", 0.6649, 0.5389, 0.9306], ["O", 0.9867, 0.9873, 0.6668], ["Lu", 0.0026, 0.3447, 0.694], ["O", 0.2002, 0.6945, 0.9062], ["Ta", 0.0716, 0.8673, 0.7495], ["O", 0.2105, 0.5117, 0.7197], ["Ta", 0.8447, 0.2699, 0.7989], ["O", 0.4582, 0.576, 0.7491], ["Lu", 0.0925, 0.5744, 0.752], ["O", 0.9493, 0.0571, 0.9157], ["O", 0.9547, 0.4743, 0.9585], ["O", 0.3291, 0.9889, 0.9148], ["Ta", 0.8054, 0.3153, 0.9323], ["O", 0.8522, 0.6938, 0.9577], ["O", 0.9114, 0.7114, 0.7251], ["Lu", 0.8255, 0.8161, 0.6941], ["O", 0.6524, 0.7862, 0.6673], ["O", 0.6001, 0.0705, 0.8488], ["Ta", 0.1725, 0.9636, 0.8846], ["O", 0.5057, 0.2451, 0.7756], ["O", 0.2855, 0.9, 0.8639], ["O", 0.6935, 0.5613, 0.7827], ["O", 0.4812, 0.8807, 0.9038], ["O", 0.7303, 0.87, 0.9601], ["Lu", 0.8976, 0.9519, 0.8233], ["Lu", 0.0103, 0.6548, 0.9305], ["O", 0.5156, 0.0092, 0.6644], ["O", 0.1063, 0.2928, 0.9637], ["O", 0.511, 0.394, 0.9102], ["O", 0.2053, 0.4965, 0.8569], ["O", 0.4305, 0.1687, 0.8661], ["O", 0.1631, 0.814, 0.6656], ["O", 0.8375, 0.216, 0.6638], ["Lu", 0.6645, 0.1699, 0.6933], ["O", 0.0209, 0.843, 0.9086], ["Lu", 0.1662, 0.8647, 0.8158], ["O", 0.0186, 0.9216, 0.7848], ["Lu", 0.1631, 0.1539, 0.6906], ["O", 0.8278, 0.1812, 0.7218], ["O", 0.8876, 0.4099, 0.7707], ["Lu", 0.3588, 0.8596, 0.6921], ["O", 0.1451, 0.3103, 0.6665], ["O", 0.6232, 0.7802, 0.7952], ["O", 0.3671, 0.7032, 0.9603], ["O", 0.5555, 0.5357, 0.9623], ["Lu", 0.9042, 0.0749, 0.7459], ["Lu", 0.5557, 0.2368, 0.8229], ["O", 0.3412, 0.6861, 0.6643], ["O", 0.8038, 0.1891, 0.9599], ["Ta", 0.8625, 0.8762, 0.9346], ["Ta", 0.2264, 0.4072, 0.8135], ["O", 0.4663, 0.0009, 0.9605], ["O", 0.7614, 0.7351, 0.8368], ["O", 0.3535, 0.1896, 0.6689], ["O", 0.4917, 0.0367, 0.7241], ["O", 0.2355, 0.14, 0.9019], ["O", 0.6116, 0.3113, 0.7193], ["O", 0.0965, 0.2481, 0.7281], ["O", 0.0844, 0.9566, 0.8482], ["O", 0.7242, 0.7113, 0.9115], ["Ta", 0.131, 0.191, 0.9345], ["Ta", 0.2387, 0.6772, 0.8631], ["O", 0.0865, 0.7341, 0.7766], ["O", 0.2045, 0.5007, 0.7771], ["O", 0.1577, 0.7573, 0.7197], ["O", 0.0225, 0.3389, 0.8196], ["O", 0.4824, 0.476, 0.6607], ["Lu", 0.5504, 0.9184, 0.8141], ["O", 0.4078, 0.7712, 0.844], ["O", 0.7738, 0.328, 0.8288], ["O", 0.3595, 0.3438, 0.7155]]}, "structure_after_r2scan": {"lattice_angstrom": [[9.567, 5.524, 0.0], [-9.567, 5.524, 0.0], [0.0, 0.0, 44.933]], "sites_fractional": [["Ga", 0.0044, 0.4993, 0.6222], ["Ga", 0.1676, 0.8322, 0.6239], ["Ga", 0.9976, 0.9975, 0.6254], ["Ga", 0.1669, 0.3302, 0.6254], ["Ga", 0.3336, 0.6681, 0.6236], ["Ga", 0.3391, 0.1678, 0.6261], ["Ga", 0.5002, 0.4965, 0.6204], ["Ga", 0.6649, 0.8275, 0.6268], ["Ga", 0.5049, 0.0001, 0.6238], ["Ga", 0.6664, 0.3311, 0.6228], ["Ga", 0.8373, 0.665, 0.6236], ["Ga", 0.8349, 0.1705, 0.6246], ["N", 0.1685, 0.668, 0.6089], ["N", 0.335, 0.9998, 0.6111], ["N", 0.1688, 0.1635, 0.6114], ["N", 0.3315, 0.4987, 0.61], ["N", 0.5038, 0.8324, 0.61], ["N", 0.4998, 0.3293, 0.6085], ["N", 0.671, 0.6653, 0.61], ["N", 0.8306, 0.9984, 0.6117], ["N", 0.6679, 0.1668, 0.609], ["N", 0.8353, 0.4983, 0.61], ["N", 0.0014, 0.8333, 0.6101], ["N", 0.0042, 0.3335, 0.6094], ["Ga", 0.1673, 0.6673, 0.5661], ["Ga", 0.3337, 0.0005, 0.5673], ["Ga", 0.1672, 0.1663, 0.5676], ["Ga", 0.3317, 0.4995, 0.5666], ["Ga", 0.5012, 0.8335, 0.5669], ["Ga", 0.4994, 0.3317, 0.5659], ["Ga", 0.668, 0.6677, 0.5666], ["Ga", 0.8325, 0.9996, 0.5677], ["Ga", 0.6669, 0.1664, 0.5664], ["Ga", 0.8334, 0.4999, 0.5665], ["Ga", 0.0005, 0.8339, 0.5668], ["Ga", 0.0007, 0.333, 0.5665], ["N", 0.0, 0.5, 0.5524], ["N", 0.1667, 0.8333, 0.5524], ["N", 0.0, 0.0, 0.5524], ["N", 0.1667, 0.3333, 0.5524], ["N", 0.3333, 0.6667, 0.5524], ["N", 0.3333, 0.1667, 0.5524], ["N", 0.5, 0.5, 0.5524], ["N", 0.6667, 0.8333, 0.5524], ["N", 0.5, 0.0, 0.5524], ["N", 0.6667, 0.3333, 0.5524], ["N", 0.8333, 0.6667, 0.5524], ["N", 0.8333, 0.1667, 0.5524], ["Ga", 0.0, 0.5, 0.5088], ["Ga", 0.1667, 0.8333, 0.5088], ["Ga", 0.0, 0.0, 0.5088], ["Ga", 0.1667, 0.3333, 0.5088], ["Ga", 0.3333, 0.6667, 0.5088], ["Ga", 0.3333, 0.1667, 0.5088], ["Ga", 0.5, 0.5, 0.5088], ["Ga", 0.6667, 0.8333, 0.5088], ["Ga", 0.5, 0.0, 0.5088], ["Ga", 0.6667, 0.3333, 0.5088], ["Ga", 0.8333, 0.6667, 0.5088], ["Ga", 0.8333, 0.1667, 0.5088], ["N", 0.1667, 0.6667, 0.4946], ["N", 0.3333, 1.0, 0.4946], ["N", 0.1667, 0.1667, 0.4946], ["N", 0.3333, 0.5, 0.4946], ["N", 0.5, 0.8333, 0.4946], ["N", 0.5, 0.3333, 0.4946], ["N", 0.6667, 0.6667, 0.4946], ["N", 0.8333, 1.0, 0.4946], ["N", 0.6667, 0.1667, 0.4946], ["N", 0.8333, 0.5, 0.4946], ["N", 0.0, 0.8333, 0.4946], ["N", 1.0, 0.3333, 0.4946], ["Ga", 0.1667, 0.6667, 0.451], ["Ga", 0.3333, 1.0, 0.451], ["Ga", 0.1667, 0.1667, 0.451], ["Ga", 0.3333, 0.5, 0.451], ["Ga", 0.5, 0.8333, 0.451], ["Ga", 0.5, 0.3333, 0.451], ["Ga", 0.6667, 0.6667, 0.451], ["Ga", 0.8333, 1.0, 0.451], ["Ga", 0.6667, 0.1667, 0.451], ["Ga", 0.8333, 0.5, 0.451], ["Ga", 0.0, 0.8333, 0.451], ["Ga", 1.0, 0.3333, 0.451], ["N", 0.0, 0.5, 0.4368], ["N", 0.1667, 0.8333, 0.4368], ["N", 0.0, 0.0, 0.4368], ["N", 0.1667, 0.3333, 0.4368], ["N", 0.3333, 0.6667, 0.4368], ["N", 0.3333, 0.1667, 0.4368], ["N", 0.5, 0.5, 0.4368], ["N", 0.6667, 0.8333, 0.4368], ["N", 0.5, 0.0, 0.4368], ["N", 0.6667, 0.3333, 0.4368], ["N", 0.8333, 0.6667, 0.4368], ["N", 0.8333, 0.1667, 0.4368], ["Ga", 0.0, 0.5, 0.3932], ["Ga", 0.1667, 0.8333, 0.3932], ["Ga", 0.0, 0.0, 0.3932], ["Ga", 0.1667, 0.3333, 0.3932], ["Ga", 0.3333, 0.6667, 0.3932], ["Ga", 0.3333, 0.1667, 0.3932], ["Ga", 0.5, 0.5, 0.3932], ["Ga", 0.6667, 0.8333, 0.3932], ["Ga", 0.5, 0.0, 0.3932], ["Ga", 0.6667, 0.3333, 0.3932], ["Ga", 0.8333, 0.6667, 0.3932], ["Ga", 0.8333, 0.1667, 0.3932], ["N", 0.1667, 0.6667, 0.379], ["N", 0.3333, 1.0, 0.379], ["N", 0.1667, 0.1667, 0.379], ["N", 0.3333, 0.5, 0.379], ["N", 0.5, 0.8333, 0.379], ["N", 0.5, 0.3333, 0.379], ["N", 0.6667, 0.6667, 0.379], ["N", 0.8333, 1.0, 0.379], ["N", 0.6667, 0.1667, 0.379], ["N", 0.8333, 0.5, 0.379], ["N", 0.0, 0.8333, 0.379], ["N", 1.0, 0.3333, 0.379], ["H", 0.3333, 1.0, 0.3563], ["H", 0.1667, 0.1667, 0.3563], ["H", 0.3333, 0.5, 0.3563], ["H", 0.5, 0.8333, 0.3563], ["H", 0.6667, 0.6667, 0.3563], ["H", 0.6667, 0.1667, 0.3563], ["H", 0.8333, 0.5, 0.3563], ["H", 0.0, 0.8333, 0.3563], ["H", 1.0, 0.3333, 0.3563], ["Ga", 0.9939, 0.4958, 0.9992], ["Ga", 0.1672, 0.8313, 0.9996], ["Ga", 0.0017, 0.0002, 0.0021], ["Ga", 0.1597, 0.3324, 0.0023], ["Ga", 0.3357, 0.668, 0.0005], ["Ga", 0.3236, 0.1705, 0.0009], ["Ga", 0.5035, 0.5042, 0.0008], ["Ga", 0.6716, 0.8389, 0.9997], ["Ga", 0.4982, 0.003, 0.001], ["Ga", 0.6623, 0.3348, 0.9999], ["Ga", 0.8342, 0.6709, 0.9998], ["Ga", 0.831, 0.1698, 0.9996], ["N", 0.1647, 0.6623, 0.0139], ["N", 0.3289, 0.003, 0.0138], ["N", 0.1618, 0.1678, 0.0165], ["N", 0.3329, 0.4996, 0.0135], ["N", 0.5038, 0.8373, 0.0141], ["N", 0.4958, 0.3333, 0.0144], ["N", 0.67, 0.6731, 0.0148], ["N", 0.8359, 0.0059, 0.0142], ["N", 0.6636, 0.1691, 0.0144], ["N", 0.8296, 0.5018, 0.0137], ["N", 0.002, 0.8322, 0.0147], ["N", 0.9945, 0.3345, 0.0153], ["Ga", 0.1659, 0.6655, 0.0574], ["Ga", 0.3323, 0.0003, 0.0575], ["Ga", 0.1662, 0.1666, 0.0589], ["Ga", 0.3335, 0.5, 0.0576], ["Ga", 0.5013, 0.8342, 0.0577], ["Ga", 0.4997, 0.3331, 0.0578], ["Ga", 0.6679, 0.6681, 0.0579], ["Ga", 0.8336, 0.0012, 0.0577], ["Ga", 0.6665, 0.1672, 0.0577], ["Ga", 0.8329, 0.5004, 0.0574], ["Ga", 0.0004, 0.8326, 0.0579], ["Ga", 0.9986, 0.3335, 0.0581], ["N", 0.0, 0.5, 0.072], ["N", 0.1667, 0.8333, 0.072], ["N", 0.0, 0.0, 0.072], ["N", 0.1667, 0.3333, 0.072], ["N", 0.3333, 0.6667, 0.072], ["N", 0.3333, 0.1667, 0.072], ["N", 0.5, 0.5, 0.072], ["N", 0.6667, 0.8333, 0.072], ["N", 0.5, 0.0, 0.072], ["N", 0.6667, 0.3333, 0.072], ["N", 0.8333, 0.6667, 0.072], ["N", 0.8333, 0.1667, 0.072], ["Ga", 0.0, 0.5, 0.1156], ["Ga", 0.1667, 0.8333, 0.1156], ["Ga", 0.0, 0.0, 0.1156], ["Ga", 0.1667, 0.3333, 0.1156], ["Ga", 0.3333, 0.6667, 0.1156], ["Ga", 0.3333, 0.1667, 0.1156], ["Ga", 0.5, 0.5, 0.1156], ["Ga", 0.6667, 0.8333, 0.1156], ["Ga", 0.5, 0.0, 0.1156], ["Ga", 0.6667, 0.3333, 0.1156], ["Ga", 0.8333, 0.6667, 0.1156], ["Ga", 0.8333, 0.1667, 0.1156], ["N", 0.1667, 0.6667, 0.1298], ["N", 0.3333, 1.0, 0.1298], ["N", 0.1667, 0.1667, 0.1298], ["N", 0.3333, 0.5, 0.1298], ["N", 0.5, 0.8333, 0.1298], ["N", 0.5, 0.3333, 0.1298], ["N", 0.6667, 0.6667, 0.1298], ["N", 0.8333, 1.0, 0.1298], ["N", 0.6667, 0.1667, 0.1298], ["N", 0.8333, 0.5, 0.1298], ["N", 0.0, 0.8333, 0.1298], ["N", 1.0, 0.3333, 0.1298], ["Ga", 0.1667, 0.6667, 0.1734], ["Ga", 0.3333, 1.0, 0.1734], ["Ga", 0.1667, 0.1667, 0.1734], ["Ga", 0.3333, 0.5, 0.1734], ["Ga", 0.5, 0.8333, 0.1734], ["Ga", 0.5, 0.3333, 0.1734], ["Ga", 0.6667, 0.6667, 0.1734], ["Ga", 0.8333, 1.0, 0.1734], ["Ga", 0.6667, 0.1667, 0.1734], ["Ga", 0.8333, 0.5, 0.1734], ["Ga", 0.0, 0.8333, 0.1734], ["Ga", 1.0, 0.3333, 0.1734], ["N", 0.0, 0.5, 0.1876], ["N", 0.1667, 0.8333, 0.1876], ["N", 0.0, 0.0, 0.1876], ["N", 0.1667, 0.3333, 0.1876], ["N", 0.3333, 0.6667, 0.1876], ["N", 0.3333, 0.1667, 0.1876], ["N", 0.5, 0.5, 0.1876], ["N", 0.6667, 0.8333, 0.1876], ["N", 0.5, 0.0, 0.1876], ["N", 0.6667, 0.3333, 0.1876], ["N", 0.8333, 0.6667, 0.1876], ["N", 0.8333, 0.1667, 0.1876], ["Ga", 0.0, 0.5, 0.2312], ["Ga", 0.1667, 0.8333, 0.2312], ["Ga", 0.0, 0.0, 0.2312], ["Ga", 0.1667, 0.3333, 0.2312], ["Ga", 0.3333, 0.6667, 0.2312], ["Ga", 0.3333, 0.1667, 0.2312], ["Ga", 0.5, 0.5, 0.2312], ["Ga", 0.6667, 0.8333, 0.2312], ["Ga", 0.5, 0.0, 0.2312], ["Ga", 0.6667, 0.3333, 0.2312], ["Ga", 0.8333, 0.6667, 0.2312], ["Ga", 0.8333, 0.1667, 0.2312], ["N", 0.1667, 0.6667, 0.2454], ["N", 0.3333, 1.0, 0.2454], ["N", 0.1667, 0.1667, 0.2454], ["N", 0.3333, 0.5, 0.2454], ["N", 0.5, 0.8333, 0.2454], ["N", 0.5, 0.3333, 0.2454], ["N", 0.6667, 0.6667, 0.2454], ["N", 0.8333, 1.0, 0.2454], ["N", 0.6667, 0.1667, 0.2454], ["N", 0.8333, 0.5, 0.2454], ["N", 0.0, 0.8333, 0.2454], ["N", 1.0, 0.3333, 0.2454], ["H", 0.3333, 1.0, 0.2681], ["H", 0.1667, 0.1667, 0.2681], ["H", 0.3333, 0.5, 0.2681], ["H", 0.5, 0.8333, 0.2681], ["H", 0.6667, 0.6667, 0.2681], ["H", 0.6667, 0.1667, 0.2681], ["H", 0.8333, 0.5, 0.2681], ["H", 0.0, 0.8333, 0.2681], ["H", 1.0, 0.3333, 0.2681], ["O", 0.4696, 0.8634, 0.7695], ["Ta", 0.3546, 0.83, 0.9372], ["O", 0.1867, 0.3205, 0.9046], ["O", 0.0274, 0.9755, 0.7234], ["Ta", 0.4969, 0.0328, 0.8819], ["Ta", 0.6231, 0.5948, 0.8153], ["O", 0.4828, 0.7834, 0.7161], ["O", 0.0233, 0.9864, 0.9614], ["Ta", 0.5265, 0.3655, 0.6899], ["O", 0.9198, 0.3208, 0.9022], ["O", 0.1086, 0.6669, 0.8391], ["O", 0.2533, 0.2997, 0.7813], ["Ta", 0.0127, 0.655, 0.6882], ["O", 0.645, 0.3292, 0.6635], ["Lu", 0.7533, 0.4896, 0.7427], ["O", 0.8784, 0.0695, 0.8528], ["O", 0.2063, 0.2598, 0.8415], ["Lu", 0.3793, 0.3278, 0.871], ["Lu", 0.0213, 0.2632, 0.8682], ["O", 0.6412, 0.5483, 0.7074], ["O", 0.874, 0.6737, 0.6657], ["O", 0.8728, 0.0936, 0.7904], ["O", 0.3874, 0.9908, 0.8058], ["Lu", 0.4569, 0.6151, 0.6886], ["O", 0.6237, 0.1758, 0.9094], ["O", 0.0237, 0.5203, 0.6636], ["Ta", 0.462, 0.0628, 0.7643], ["O", 0.1792, 0.7986, 0.9592], ["O", 0.9379, 0.4903, 0.7157], ["O", 0.806, 0.4898, 0.9156], ["O", 0.5569, 0.4212, 0.8382], ["Ta", 0.2701, 0.4003, 0.7446], ["O", 0.6499, 0.1207, 0.7882], ["Lu", 0.4528, 0.1916, 0.9339], ["O", 0.2953, 0.1949, 0.96], ["O", 0.7405, 0.8566, 0.7359], ["Ta", 0.5585, 0.7679, 0.7527], ["O", 0.42, 0.5356, 0.8195], ["O", 0.2669, 0.9971, 0.7524], ["O", 0.6473, 0.3382, 0.9582], ["Ta", 0.6668, 0.5355, 0.9307], ["O", 0.9882, 0.9845, 0.6663], ["Lu", 0.004, 0.34, 0.6942], ["O", 0.2018, 0.6902, 0.9067], ["Ta", 0.0757, 0.8631, 0.7495], ["O", 0.215, 0.5086, 0.7194], ["Ta", 0.8483, 0.2638, 0.799], ["O", 0.4609, 0.5717, 0.7479], ["Lu", 0.0962, 0.5694, 0.7522], ["O", 0.952, 0.0539, 0.9153], ["O", 0.9568, 0.4722, 0.9584], ["O", 0.3323, 0.9847, 0.9146], ["Ta", 0.807, 0.3123, 0.9321], ["O", 0.8534, 0.6907, 0.9576], ["O", 0.9145, 0.7071, 0.7248], ["Lu", 0.828, 0.8125, 0.6939], ["O", 0.6539, 0.7808, 0.667], ["O", 0.601, 0.064, 0.8486], ["Ta", 0.1768, 0.9609, 0.8847], ["O", 0.5116, 0.2415, 0.7758], ["O", 0.2885, 0.895, 0.864], ["O", 0.6967, 0.5573, 0.7824], ["O", 0.481, 0.8734, 0.9037], ["O", 0.731, 0.867, 0.9597], ["Lu", 0.9037, 0.948, 0.8233], ["Lu", 0.0125, 0.6522, 0.9304], ["O", 0.515, 0.0065, 0.6643], ["O", 0.111, 0.2926, 0.9632], ["O", 0.5151, 0.3914, 0.9098], ["O", 0.2107, 0.4929, 0.857], ["O", 0.4314, 0.1617, 0.8662], ["O", 0.1648, 0.8116, 0.6655], ["O", 0.8385, 0.2144, 0.6635], ["Lu", 0.6658, 0.1657, 0.6935], ["O", 0.0238, 0.8396, 0.9083], ["Lu", 0.1695, 0.8579, 0.8158], ["O", 0.0215, 0.9161, 0.7848], ["Lu", 0.1652, 0.1502, 0.6907], ["O", 0.8306, 0.1745, 0.7214], ["O", 0.8927, 0.4027, 0.7706], ["Lu", 0.3613, 0.8556, 0.6925], ["O", 0.1463, 0.3062, 0.6662], ["O", 0.6254, 0.7733, 0.7951], ["O", 0.3683, 0.6988, 0.9602], ["O", 0.5543, 0.5324, 0.9618], ["Lu", 0.9081, 0.0699, 0.7457], ["Lu", 0.5592, 0.2305, 0.8232], ["O", 0.3429, 0.6826, 0.6642], ["O", 0.8056, 0.1855, 0.9596], ["Ta", 0.8639, 0.8732, 0.9344], ["Ta", 0.2302, 0.4025, 0.8136], ["O", 0.469, 0.9982, 0.9603], ["O", 0.7675, 0.7305, 0.8368], ["O", 0.354, 0.1868, 0.6682], ["O", 0.4936, 0.0314, 0.7243], ["O", 0.2404, 0.1372, 0.9023], ["O", 0.6133, 0.3055, 0.7192], ["O", 0.099, 0.2444, 0.7279], ["O", 0.0893, 0.9527, 0.848], ["O", 0.7265, 0.708, 0.9114], ["Ta", 0.1336, 0.1881, 0.9343], ["Ta", 0.2432, 0.6732, 0.8636], ["O", 0.0904, 0.7288, 0.7766], ["O", 0.2101, 0.4969, 0.7772], ["O", 0.1601, 0.7532, 0.7197], ["O", 0.0266, 0.3344, 0.8198], ["O", 0.4861, 0.4737, 0.6607], ["Lu", 0.5521, 0.9114, 0.8138], ["O", 0.4111, 0.7648, 0.844], ["O", 0.7764, 0.3228, 0.8285], ["O", 0.3615, 0.3401, 0.7151]]}, "definitions": "The barrier for holes is the channel's valence edge less the insulator's, and that for electrons is the insulator's conduction edge less the channel's. By our own rule, the glass's valence edge passes over one filled level for every 20 anions, which in oxides usually puts it 0.2 to 0.7 eV under the highest, and with nitrogen can put it further. Its conduction edge passes over up to as many empty levels that are spread over fewer than ten atoms.", "run_times": ["r²SCAN and HSE06 on the channel's crystal (4 atoms): 11 s on 16 vCPUs (Intel Xeon).", "melt, quench and vibrations of the glass with PET-MAD, 6 runs (96 atoms): 1,146 to 2,656 s each on 4 vCPUs (AMD EPYC, Intel Xeon).", "r²SCAN relaxation of the glass in the DFT code, 6 runs (96 atoms): 163 to 670 s each on 16 vCPUs (AMD EPYC, Intel Xeon).", "levels of the glass in the DFT code, once with HSE06 and twice with dielectric-dependent PBE0, 6 runs (96 atoms): 315 to 1,113 s each on 16 vCPUs (AMD EPYC, Intel Xeon).", "melt and quench of the insulator on the channel with PET-MAD, 10 runs (279 atoms): 763 to 3,593 s each on 16 vCPUs (AMD EPYC, Intel Xeon).", "r²SCAN relaxation of the stack in the DFT code, 10 runs (369 atoms): 353 to 608 s each on 16 vCPUs (AMD EPYC, Intel Xeon)."]}